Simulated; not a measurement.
{"formula": "LiSrAlF6", "space_group": "P-31c", "property": "the elastic constants, and the bulk, shear and Young's moduli", "method": {"name": "small strains, starting from the crystal as relaxed in SCAN", "program": "VASP 6.6.1", "run_in": "SCAN", "as_run": ["VASP strained the relaxed crystal, in SCAN."], "in_general": "The cell is strained slightly along each independent direction, its atoms are relaxed, and the elastic constants are read from the stresses, in the ground state's own method and magnetic order. The moduli are Hill's means for a dense polycrystal at 0 K. They say how a perfect crystal gives at first, and nothing of when it yields or breaks. Our DFT code, VASP or ABINIT gives the forces and stresses, and our own scripts fit the constants to them. Outside our DFT code they also relax the atoms, and they correct VASP's stress for its cutoff."}, "notes": ["VASP strained the relaxed crystal, in SCAN."], "caution": "Some of these results are doubtful; see the notes after them.", "values": {"bulk_modulus_in_GPa": null, "shear_modulus_in_GPa": null, "Young's_modulus_in_GPa": null}, "structure": {"cell": {"a": 5.041, "c": 10.231}, "sites": [["Li", "2c", "1/3", "2/3", 0.25], ["Sr", "2b", 0, 0, 0], ["Al", "2d", "2/3", "1/3", 0.25], ["F", "12i", 0.0284, 0.386, 0.6488]], "relaxed_in": "SCAN", "starting_structure": "a calculated one from the Materials Project"}, "notes_on_the_results": {"notes": ["Stiffness: no reliable result. Two cells with opposite strains lie on average 0.06 meV per atom lower than they would if their stress were linear in the strain, so the stresses give no reliable elastic constants. That happens where the atoms are about to shift off their places, and any strain of that kind tips them.", "A linear fit to the stresses all the same gives, in GPa, C₁₁ = 118, C₁₂ = 47.4, C₁₃ = 54.6, C₃₃ = 108, C₄₄ = 49.8, C₁₅ = 21.9 (atoms relaxed under strains of about 1%, x along a and y in the plane of a and b). Hill's mean of those gives a bulk modulus of 73.1 GPa and a shear modulus of 34.6 GPa. These numbers may be far off, and don't count as results."]}, "run_times": {"this_calculation": ["The learned potential PET-OMat, finite-difference Hessian to precondition DFT's relaxation, 5 runs (18 atoms): 11 to 12 s each on 4 vCPUs (AMD EPYC), summing to 58 s.", "VASP, SCAN relaxation in a fixed cell for the elastic constants, 5 runs (18 atoms, 108 k-points): from 2.5 min (1 step) to 30 min (11 steps) on 16 vCPUs, summing to 69 min.", "Together these used 19 vCPU-hours."]}}